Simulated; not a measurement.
{"formula": "MnSnF6", "space_group": "R-3", "property": "electric field gradients and quadrupole couplings", "method": {"name": "r²SCAN+U (U = 1.7 eV on Mn)", "program": "dft", "known_error": "In our tests on 74 crystals, none a known magnet or with a U, 83 quadrupole couplings lay typically 10% from the measured ones, but small ones can be far off, and in four salts with nearly degenerate d orbitals Fe's Mössbauer splittings were mostly 1.6 to 3 times too large."}, "notes": ["The gradients are for atoms at rest. Vzz is the tensor's principal value of largest size. A coupling is the size of eQVzz/h, for the isotope's tabulated quadrupole moment Q (Stone, IAEA, INDC(NDS)-0833, 2021).", "Spin–orbit coupling is left out, which can move the gradients at and beside Sn. In our tests it moved some heavy elements' by next to nothing, and Bi's in Bi₂Se₃ by over half.", "The gradients are those of the magnetic state, whose order, uneven filling of the orbitals or slight distortion can give a site a gradient or an asymmetry that the structure's symmetry forbids. Where it makes a site's atoms differ, the largest is given. An NQR line leaves out the hyperfine field of that order, which would split it.", "The remaining notes are on the crystal's structure and ground state.", "In our tests on five chlorides and bromides, the gap in r²SCAN with a U was up to 1.5 eV too narrow. We have tested no fluoride, whose gap may be several eV too narrow.", "r²SCAN+U can choose the wrong magnetic order, or give one to a crystal that really has none."], "values": {"sites": {"Mn": {"Vzz_1e21_V_per_m2": -0.69, "asymmetry": 0.02, "Vzz_axis": "along c", "isotope": "55Mn", "quadrupole_coupling_size_MHz": 5.5, "highest_NQR_line_MHz": 1.65}, "Sn": {"Vzz_1e21_V_per_m2": -0.91, "asymmetry": 0.0}, "F": {"Vzz_1e21_V_per_m2": 13.0, "asymmetry": 0.16}}}, "structure": {"cell": {"a": 5.286, "c": 14.329}, "sites": [["Mn", "3a", 0, 0, 0], ["Sn", "3b", 0, 0, 0.5], ["F", "18f", 0.012, 0.3836, 0.2467]], "relaxed_in": "r²SCAN+U (U = 1.7 eV on Mn)", "starting_structure": "a calculated one from the Materials Project"}, "ground_state": {"method": "r²SCAN+U", "program": "dft", "energy_above_hull_meV_per_atom": 0, "magnetic_order": "antiferromagnetic"}, "notes_on_the_results": {"notes": ["By Löwdin's projections, Mn's d orbitals hold 5.16 electrons, and dxy + dx²−y² − (dxz + dyz)/2 − dz² is −0.01, with z along the axis of Vzz. These counts move charge from anions to cations, so they compare only between sites with like neighbours, and to about 0.03 electron. A positive imbalance makes Vzz more positive, but uneven p orbitals, which aren't counted, often outweigh it."]}, "run_times": {"this_property": ["r²SCAN+U single point with electric field gradients (16 atoms, 200 k-points, spin-polarised): 24 s on 16 vCPUs (AMD EPYC).", "r²SCAN+U single point (16 atoms, 200 k-points, spin-polarised): 53 s on 16 vCPUs (Intel Xeon).", "Together these used 21 vCPU-minutes."]}}